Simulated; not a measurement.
{"formula": "TiRuRhAl", "space_group": "F-43m", "property": "lattice thermal conductivity", "of": {"temperature_K": 300}, "method": {"name": "the phonons' Boltzmann equation with three-phonon, four-phonon and isotope scattering but none by electrons, and wave-like tunnelling between branches, on forces from r²SCAN", "program": "The DFT code, phono3py 4.13 and FourPhonon 1.3, with our own scripts for the force constants", "known_error": "In our test of r²SCAN near 300 K on 44 crystals that are bonded in three dimensions, it lay typically 13% above single crystals' measured values and 50% above polycrystals', and one in ten was off by a factor of 2. None of those was a metal or a magnet, or held hydrogen."}, "notes": ["The conductivity is a mean over directions, for the perfect lattice as it is at 0 K, whether or not that survives to this temperature.", "The force constants were fitted to the forces in 84 randomly displaced supercells, without the long-range forces of Born charges, which need a gap.", "In r²SCAN the crystal has no gap, or one of under 0.1 eV. Heat that electrons carry, which is most of a good metal's, is left out, and so is their scattering of phonons. In our test, InAs, InSb and black phosphorus, whose calculated gaps are under 0.1 eV, came within 13% of their measured conductivities. Cu, TiC and θ-TaN came within 15% of the lattice's part in published calculations that have that scattering, but W was 4 times as high. Al was about 2 to 3.5 times as high as published even without it. TiN, HfN, TaC and NbC, which were checked for their high values, were 4 to 9 times as high as published lattice parts.", "The strongest bonds set the cubic forces' share, which says little of a loosely held atom.", "The carriers' medians are weighted by the heat that each mode carries, and that of the free path needn't be the product of the other two. These medians follow whichever modes still carry the heat, so more scattering can raise them.", "Branches are counted from the lowest at each wavevector.", "The phonons' mesh has 3,375 wavevectors, and a listed mode's share of the heat is that of all its equivalent wavevectors together. The modes nearest Γ also stand for the longer waves that the mesh misses, so their shares, and those of the lowest frequencies, depend on the mesh.", "The grains' walls are taken to scatter every phonon.", "The crystal is taken as perfectly ordered, and any mixing of its elements on one kind of site, as in a solid solution, would usually lower the conductivity, and greatly if their masses differ widely.", "The heat capacity and the diffusivity too are the vibrations' alone.", "The supercells' electrons are smeared by 0.2 eV, which weakens any anomaly that comes from the Fermi surface.", "Wavevectors q are in the reciprocal axes of the conventional cell.", "The remaining notes are on the crystal's structure and ground state.", "In an intermetallic compound, boride, carbide or silicide of a transition metal, the gap in r²SCAN can be too wide as well as too narrow."], "structure": {"cell": {"a": 6.048}, "sites": [["Ti", "4a", 0, 0, 0], ["Ru", "4c", 0.25, 0.25, 0.25], ["Rh", "4d", 0.75, 0.75, 0.75], ["Al", "4b", 0.5, 0.5, 0.5]], "relaxed_in": "r²SCAN", "starting_structure": "a calculated one from the Alexandria database"}, "values": {"conductivity_W_per_m_K": 34, "isotopically_pure_conductivity_W_per_m_K": 38, "conductivity_in_100_nm_grains_W_per_m_K": 20, "frequency_below_which_heat_is_carried_in_100_nm_grains_cm-1": {"50%": 148, "90%": 264}, "percent_of_heat_by_the_lowest_three_branches_in_100_nm_grains": 71, "lattice_thermal_diffusivity_mm2_per_s": 13, "isochoric_heat_capacity_MJ_per_m3_K": 2.68, "heat_carriers": {"median_free_path_nm": 48, "median_speed_km_per_s": 3.3, "median_lifetime_ps": 15, "percent_of_heat_capacity_that_carries_half_the_heat": 4.0}, "frequency_below_which_heat_is_carried_cm-1": {"50%": 126, "90%": 224}, "percent_of_heat_by_frequency_cm-1": {"0 to 50": 17, "50 to 100": 19, "100 to 150": 29, "150 to 200": 21, "200 to 250": 7, "250 to 300": 5, "over 300": 3}, "percent_of_heat_by_branch": {"1": 24, "2": 25, "3": 30, "4": 5, "5": 3, "6": 3, "7 to 12": 9}, "modes_that_carry_the_most_heat": [{"branch": 3, "at": "q = (1/15, 1/15, 1/15)", "equivalent_wavevectors": 8, "frequency_cm-1": 43, "speed_km_per_s": 6.7, "lifetime_ps": 110, "percent_of_heat": 4.4}, {"branch": 2, "at": "q = (1/15, 1/15, 1/15)", "equivalent_wavevectors": 8, "frequency_cm-1": 25, "speed_km_per_s": 3.9, "lifetime_ps": 160, "percent_of_heat": 2.3}, {"branch": 1, "at": "q = (1/15, 1/15, 1/15)", "equivalent_wavevectors": 8, "frequency_cm-1": 25, "speed_km_per_s": 3.9, "lifetime_ps": 160, "percent_of_heat": 2.3}, {"branch": 3, "at": "q = (2/15, 0, 0)", "equivalent_wavevectors": 6, "frequency_cm-1": 51, "speed_km_per_s": 6.7, "lifetime_ps": 78, "percent_of_heat": 2.3}, {"branch": 3, "at": "q = (1/5, 1/15, 1/15)", "equivalent_wavevectors": 24, "frequency_cm-1": 82, "speed_km_per_s": 6.2, "lifetime_ps": 25, "percent_of_heat": 2.0}, {"branch": 3, "at": "q = (1/3, 1/5, 1/15)", "equivalent_wavevectors": 48, "frequency_cm-1": 136, "speed_km_per_s": 5.1, "lifetime_ps": 16, "percent_of_heat": 1.5}, {"branch": 3, "at": "q = (2/15, 2/15, 0)", "equivalent_wavevectors": 12, "frequency_cm-1": 70, "speed_km_per_s": 6.4, "lifetime_ps": 32, "percent_of_heat": 1.5}, {"branch": 1, "at": "q = (1/5, 1/15, 1/15)", "equivalent_wavevectors": 24, "frequency_cm-1": 47, "speed_km_per_s": 3.8, "lifetime_ps": 47, "percent_of_heat": 1.4}], "heat_capacity_weighted_anharmonic_linewidth_percent_of_frequency": 0.29, "cubic_forces_at_classical_thermal_displacements_percent_of_harmonic": 10, "four_phonon_percent_of_heat_carrying_phonons_scattering": 4, "tunnelling_percent_of_conductivity": 0}, "ground_state": {"method": "r²SCAN", "program": "dft", "energy_above_hull_meV_per_atom": 0, "magnetic_order": "none"}, "notes_on_the_results": {"notes": ["The conductivity would be 5% higher without four-phonon scattering, and 4% lower in the relaxation-time approximation.", "Our own correction for the longest sound waves, which phono3py's mesh samples poorly, gives 7% of the conductivity.", "By the fitted force constants, the lowest optical mode at Γ is 235 cm⁻¹, with 58% of its kinetic energy on Rh and 40% on Ru; and the lowest mode of the waves that double the cell, at L, is 156 cm⁻¹, moving the atoms mostly across the wavevector, with 59% of its kinetic energy on Rh, 21% on Ru and 20% on Ti. A mode can be low because its atoms are heavy, so these shares needn't show which atom is held most loosely.", "A separate calculation of its harmonic spectrum, by frozen waves, found no imaginary mode at its own wavevectors."]}, "run_times": {"this_property": ["Drawing of randomly displaced supercells: 1 s on 4 vCPUs (Intel Xeon).", "r²SCAN single point, 80 runs: from 10 s (16 atoms, 96 k-points) to 45 s (32 atoms, 96 k-points) on 16 vCPUs (AMD EPYC), summing to 25 min.", "r²SCAN single point, 8 runs (16 atoms): from 19 s (4×4×4 k-mesh) to 27 s (72 k-points) on 4 vCPUs (AMD EPYC), summing to 3.1 min.", "phono3py and FourPhonon, phonon Boltzmann transport with three-phonon scattering and randomly sampled four-phonon processes, after a fit of force constants to given forces (4 atoms, 3,375 three-phonon q-points): 93 s on 16 vCPUs (Intel Xeon).", "Together these used 7.3 vCPU-hours."]}}